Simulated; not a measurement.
{"formula": "ZnS", "space_group": "R3m", "property": "band gap under pressure", "method": {"name": "r²SCAN, from cells of slightly less and more volume with the shape and atoms relaxed, at 0 K", "program": "dft", "known_error": "In our tests of r²SCAN on nine mostly stiff crystals without moments, the gap's dE/d ln V was on average 1.0 eV from the measured one and its dE/dP 7 meV per GPa, though a soft crystal's error per GPa can be many times that."}, "notes": ["The remaining notes are on the crystal's structure and ground state.", "The gap in r²SCAN is typically 20 to 30% too narrow, by our tests."], "values": {"gap_slope_with_pressure_meV_per_GPa": 59.0, "gap_slope_with_log_volume_eV": -4.62, "least_direct_gap_slope_with_log_volume_eV": -4.62, "hydrostatic_bulk_modulus_GPa": 78.4}, "measured": ["Measured on ZnS (zincblende, F-43m): bulk modulus 77 GPa.", "Measured on ZnS (phase not stated): bulk modulus 77.6 GPa.", "Measured on ZnS (β, F-43m): bulk modulus 76.6 GPa.", "Measured on ZnS (sphalerite, F-43m): pressure slope of the gap 56 meV/GPa.", "Measured on ZnS (phase not stated): pressure slope of the gap 64 meV/GPa (linear coefficient)."], "structure": {"cell": {"a": 3.807, "c": 46.802}, "sites": [["Zn", "3a", 0, 0, 0], ["Zn", "3a", 0, 0, 0.1334], ["Zn", "3a", 0, 0, 0.2667], ["Zn", "3a", 0, 0, 0.4001], ["Zn", "3a", 0, 0, 0.5335], ["S", "3a", 0, 0, 0.0499], ["S", "3a", 0, 0, 0.1833], ["S", "3a", 0, 0, 0.3166], ["S", "3a", 0, 0, 0.45], ["S", "3a", 0, 0, 0.5834]], "relaxed_in": "r²SCAN", "starting_structure": "a measured one from the Crystallography Open Database"}, "ground_state": {"method": "r²SCAN", "program": "dft", "energy_above_hull_meV_per_atom": 0, "band_gap_eV": 2.76, "magnetic_order": "none"}, "notes_on_the_results": {"notes": ["With 2% less and more volume (steps of 0.02 in ln V), and the shape and atoms relaxed, the pressure changes by +1.63 and −1.50 GPa, which is a bulk modulus of 78.4 GPa. Each 1% of volume changes a by 0.34% and c by 0.31%.", "The r²SCAN gap changes by +93 meV when squeezed and by −92 meV when stretched, so dE/d ln V is −4.62 eV and dE/dP is 59.0 meV per GPa.", "The gap stays direct, so the least direct gap has nearly the same slope."]}, "run_times": {"this_property": ["r²SCAN relaxation in a fixed cell, 5 runs (10 atoms, 200 k-points): from 4 s (1 step) to 21 s (5 steps) on 16 vCPUs, summing to 59 s.", "r²SCAN single point with band energies, 3 runs (10 atoms, bands at 34 k-points): from 7 s (64 k-points) to 7 s (49 k-points) on 4 vCPUs (AMD EPYC), summing to 21 s.", "Together these used 17 vCPU-minutes."]}}